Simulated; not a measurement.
{"material": "amorphous SiO₂/largely crystalline HfO₂ with an oxide layer of 50% U and 50% Zr", "family": "dipole layers between amorphous silica and largely crystalline hafnia", "design": {"dopant": "U", "codopant": "Zr", "share": 50}, "added_cations_1e14_per_cm2": {"U": 3.63, "Zr": 3.63}, "method": "Learned potentials made this structure. NEP89 quenched the two films, and PET-MAD relaxed them, and then, with every mass set to 25 u, melted the middle of the stack at 5000 K, held it at 3200 K for 4.5 ps, cooled it to 1400 K in 9 ps and then to 100 K, and relaxed it. r²SCAN at 500 eV (PAW, Γ point, dipole correction) then relaxed it for up to 12 steps, towards 0.12 eV/Å. Atoms tagged 0 stayed where the potentials put them, and those tagged 2 moved as one body. The undoped stacks' and crystalline oxides' values were calculated beforehand in the DFT code, with the same PAW files. A threshold shift is the vacuum step of a blank, which is the same stack with a layer of HfO₂, less this stack's.", "check_against_measurements": "This method missed its check: for six elements, differences between mean shifts were 0.32 V off, where 0.25 was allowed and predicting no change gives 0.44. That supports a large change's direction, and not its size. The other quantities are unchecked. No measured shift was compared for U. No measured shift was compared for Zr.", "limits": "There is no silicon channel, gate metal or fixed charge, and the layer was put at the interface by hand. The potentials have no explicit long-range electrostatics. PET-MAD's energies favour large dipoles more than r²SCAN's do, so it probably exaggerates differences between layers. The slab's free faces can set its gap. The melt's height is fixed by an assumed volume for each oxide, which the added thickness mostly repeats.", "note": "This is one small glass. Its step scatters from glass to glass by 0.6 to 1.2 V, depending on the layer, so only the mean of many is a prediction. A state's shares are as the DFT code divides it among the atoms, and another division would give other shares.", "zero_of_the_shifts": "The blank only adds HfO₂ to HfO₂, which should shift nothing, yet its vacuum step lies 0.26 ± 0.05 V from that of the stack with no layer, for an unknown cause. So the zero of these shifts is unsure by about that much, and those from the blank were mostly more negative than the measured ones. This layer's mean shift is negative from the blank and positive from the stack with no layer, so the calculation doesn't show which way it moves a threshold.", "threshold_shift_of_all_cells_V": {"mean": -0.184, "standard_error": 0.067, "cells": 123, "mean_from_the_stack_with_no_layer": 0.084}, "left_out_of_the_mean_because": "the gap was under 0.2 eV", "r2SCAN": {"vacuum_step_hafnia_less_silica_eV": -2.636, "slab_gap_eV": 0.018, "highest_filled_state_shares": {"Si": 0.05, "O": 0.95, "Hf": 0.0, "Zr": 0.0, "U": 0.0}, "lowest_empty_state_shares": {"Si": 0.0, "O": 0.1, "Hf": 0.0, "Zr": 0.0, "U": 0.9}, "threshold_shift_V": 1.263, "largest_force_left_eV_per_angstrom": 0.097, "dopants": {"U": {"effective_coordination_number": 4.85, "oxygen_bond_angstrom": 2.044, "share_of_its_oxygens_on_Si": 0.33, "share_of_its_oxygens_on_Hf": 0.44}, "Zr": {"effective_coordination_number": 5.41, "oxygen_bond_angstrom": 2.096, "share_of_its_oxygens_on_Si": 0.14, "share_of_its_oxygens_on_Hf": 0.81}}, "Si_O_Si_bridges": 41, "oxygens_on_one_Si": 15, "O_O_bonds": 0}, "structure_from_the_learned_potentials": {"cell_angstrom": [10.5, 10.5, 30.0], "elements": "Si Si Si O Si O Si O O O O Si Si Si Si O O Si O Si Si O O Si O Si O O Si O O Si O Si O Si Si O Si Si Si O O O O O O O O Si O O O O Si O O O O O O O O O O O O O O O O O O Hf Hf O O O O O O O O O Hf O O O O O O O O Hf O O O Hf O Hf O O Hf O Hf Hf Hf O O O Hf O O Hf Hf O O Hf O O Hf Hf O O O Hf Hf O O Hf Hf O Hf O O O O Hf Hf O O Hf O O O Zr O O Zr O O Zr O O Zr O O O O O O U U U O O O O U O O O", "tags": "1011110001110111010111011010011010000100011100000101010010010000010101112111121121112221222121112212112211222222221122221121211112112121121212211111111111111111111111111111", "positions_angstrom": [[4.391, 6.03, 10.61], [4.583, 10.281, 6.244], [5.952, 6.669, 12.94], [9.575, 0.373, 12.352], [2.078, 9.992, 14.098], [8.162, 4.092, 10.266], [7.96, 3.932, 8.63], [3.571, 0.845, 5.486], [2.392, 4.998, 7.748], [2.472, 10.282, 12.561], [5.704, 6.598, 9.826], [6.279, 8.909, 19.179], [2.43, 1.911, 6.003], [3.497, 0.597, 11.575], [3.319, 3.757, 11.99], [3.085, 0.554, 10.008], [4.439, 0.126, 7.847], [0.541, 4.595, 12.981], [9.932, 1.533, 7.503], [8.392, 5.349, 11.291], [8.995, 10.176, 11.002], [3.997, 4.192, 13.38], [4.771, 2.489, 9.025], [6.305, 9.786, 12.53], [4.187, 4.43, 10.8], [3.667, 1.329, 8.649], [3.118, 6.56, 9.824], [2.744, 3.464, 5.575], [8.448, 7.494, 6.801], [0.801, 5.287, 17.3], [10.111, 7.755, 16.716], [3.612, 7.319, 6.532], [4.204, 6.406, 18.85], [7.721, 10.218, 6.063], [0.664, 5.128, 5.883], [2.115, 6.365, 8.58], [6.062, 6.389, 8.27], [3.197, 6.238, 15.856], [2.249, 4.91, 6.124], [8.604, 1.15, 8.356], [9.87, 1.815, 5.899], [1.813, 4.412, 11.978], [9.862, 8.893, 10.459], [8.713, 6.623, 10.352], [9.361, 3.34, 5.562], [0.924, 1.578, 5.434], [7.606, 2.42, 8.172], [9.434, 7.773, 8.079], [8.337, 8.736, 5.761], [9.85, 7.487, 9.597], [4.711, 6.505, 7.41], [3.382, 2.155, 11.994], [7.852, 10.403, 7.676], [4.805, 8.872, 15.43], [9.651, 4.77, 6.305], [9.295, 4.494, 7.878], [0.702, 6.611, 9.385], [6.132, 10.405, 5.718], [3.072, 6.178, 5.475], [0.279, 3.07, 13.514], [4.128, 8.732, 5.945], [7.008, 7.414, 7.495], [8.808, 6.131, 5.971], [6.715, 4.896, 8.26], [2.352, 7.602, 7.541], [4.57, 6.64, 12.092], [8.712, 0.802, 5.32], [1.722, 8.439, 14.363], [2.51, 1.845, 7.63], [9.014, 0.82, 9.862], [7.129, 5.727, 12.281], [9.697, 5.064, 12.214], [8.686, 1.654, 24.607], [8.376, 6.976, 20.589], [8.543, 10.389, 20.445], [2.814, 3.364, 15.847], [2.999, 0.16, 15.241], [8.656, 3.405, 22.653], [5.607, 5.559, 16.97], [7.155, 8.069, 16.319], [1.001, 8.64, 24.68], [5.028, 8.71, 18.081], [1.996, 8.659, 17.162], [4.649, 5.118, 20.98], [4.81, 5.142, 23.137], [8.689, 8.647, 24.616], [8.653, 10.394, 22.661], [7.435, 1.787, 20.117], [5.93, 3.396, 22.84], [3.44, 1.647, 24.619], [8.658, 6.904, 22.651], [1.928, 3.386, 18.836], [0.686, 6.899, 22.851], [2.912, 0.005, 17.202], [1.327, 1.263, 17.398], [7.194, 8.725, 20.648], [3.441, 8.638, 24.607], [7.4, 6.896, 24.233], [5.062, 3.422, 18.99], [10.066, 5.151, 23.138], [5.577, 6.199, 14.466], [4.947, 10.4, 11.891], [7.394, 3.4, 24.233], [3.406, 6.876, 22.659], [0.671, 5.149, 19.381], [0.767, 1.494, 19.424], [10.066, 8.646, 23.15], [3.4, 10.399, 22.662], [3.401, 3.387, 22.653], [3.439, 5.134, 24.613], [10.066, 1.648, 23.145], [0.999, 1.648, 24.675], [0.996, 5.148, 24.671], [7.397, 10.398, 24.241], [3.537, 0.022, 20.548], [5.213, 0.511, 16.818], [0.678, 3.398, 22.854], [2.15, 10.394, 24.25], [6.25, 8.644, 24.665], [0.679, 10.395, 22.867], [3.393, 3.309, 20.432], [3.263, 6.742, 20.541], [6.245, 5.147, 24.662], [9.836, 5.19, 20.992], [8.686, 5.155, 24.604], [8.565, 3.429, 20.537], [5.831, 5.273, 19.145], [7.739, 4.747, 18.051], [4.671, 1.765, 21.049], [2.149, 6.89, 24.244], [4.291, 4.508, 15.206], [3.738, 1.145, 18.718], [4.809, 1.648, 23.143], [9.819, 2.798, 16.061], [6.247, 1.653, 24.666], [9.929, 10.392, 18.989], [4.06, 8.56, 21.007], [4.817, 8.642, 23.14], [8.403, 6.744, 17.181], [5.925, 10.397, 22.856], [2.12, 1.693, 20.851], [2.15, 3.394, 24.242], [5.932, 6.892, 22.842], [8.03, 2.508, 14.265], [9.993, 3.299, 19.111], [1.283, 6.982, 15.629], [7.329, 5.114, 20.588], [6.348, 8.231, 12.995], [0.507, 8.578, 18.595], [8.424, 5.436, 15.649], [0.681, 0.34, 14.44], [1.189, 3.327, 16.828], [5.493, 10.251, 19.89], [6.618, 0.074, 13.949], [5.804, 1.488, 18.817], [7.448, 9.86, 11.379], [7.363, 9.943, 18.418], [5.906, 3.401, 15.601], [7.295, 1.892, 17.257], [1.908, 9.999, 19.384], [9.814, 1.57, 21.019], [5.023, 7.335, 16.399], [9.641, 1.47, 14.137], [7.792, 3.618, 16.236], [1.503, 7.125, 19.59], [8.689, 10.415, 15.616], [9.553, 6.827, 18.951], [0.826, 5.584, 14.253], [6.867, 10.364, 16.051], [9.729, 8.642, 20.951], [2.129, 4.968, 20.753], [6.927, 7.219, 18.874]]}, "structure_after_r2SCAN": {"cell_angstrom": [10.5, 10.5, 30.0], "elements": "Si Si Si O Si O Si O O O O Si Si Si Si O O Si O Si Si O O Si O Si O O Si O O Si O Si O Si Si O Si Si Si O O O O O O O O Si O O O O Si O O O O O O O O O O O O O O O O O O Hf Hf O O O O O O O O O Hf O O O O O O O O Hf O O O Hf O Hf O O Hf O Hf Hf Hf O O O Hf O O Hf Hf O O Hf O O Hf Hf O O O Hf Hf O O Hf Hf O Hf O O O O Hf Hf O O Hf O O O Zr O O Zr O O Zr O O Zr O O O O O O U U U O O O O U O O O", "tags": "1011110001110111010111011010011010000100011100000101010010010000010101112111121121112221222121112212112211222222221122221121211112112121121212211111111111111111111111111111", "positions_angstrom": [[4.433, 6.036, 10.583], [4.583, 10.281, 6.244], [6.081, 6.586, 12.864], [9.916, 0.299, 12.227], [2.409, 9.801, 13.996], [8.221, 4.054, 10.252], [7.96, 3.932, 8.63], [3.571, 0.845, 5.486], [2.392, 4.998, 7.748], [2.732, 10.146, 12.468], [5.727, 6.657, 9.82], [6.698, 8.659, 19.078], [2.43, 1.911, 6.003], [3.692, 0.526, 11.484], [3.508, 3.677, 11.864], [3.117, 0.502, 9.977], [4.439, 0.126, 7.847], [0.741, 4.465, 12.854], [9.932, 1.533, 7.503], [8.529, 5.281, 11.272], [9.182, 10.142, 10.93], [4.189, 4.102, 13.262], [4.771, 2.489, 9.025], [6.46, 9.702, 12.46], [4.346, 4.42, 10.701], [3.667, 1.329, 8.649], [3.124, 6.544, 9.841], [2.744, 3.464, 5.575], [8.448, 7.494, 6.801], [1.182, 5.009, 17.155], [10.502, 7.505, 16.585], [3.612, 7.319, 6.532], [4.655, 6.137, 18.673], [7.721, 10.218, 6.063], [0.664, 5.128, 5.883], [2.115, 6.365, 8.58], [6.062, 6.389, 8.27], [3.555, 6.002, 15.799], [2.249, 4.91, 6.124], [8.604, 1.15, 8.356], [9.87, 1.815, 5.899], [1.992, 4.308, 11.828], [10.02, 8.871, 10.38], [8.811, 6.607, 10.401], [9.361, 3.34, 5.562], [0.924, 1.578, 5.434], [7.606, 2.42, 8.172], [9.434, 7.773, 8.079], [8.337, 8.736, 5.761], [9.898, 7.456, 9.568], [4.711, 6.505, 7.41], [3.596, 2.078, 11.923], [7.852, 10.403, 7.676], [5.089, 8.604, 15.442], [9.651, 4.77, 6.305], [9.295, 4.494, 7.878], [0.71, 6.544, 9.368], [6.132, 10.405, 5.718], [3.072, 6.178, 5.475], [0.574, 2.93, 13.413], [4.128, 8.732, 5.945], [7.008, 7.414, 7.495], [8.808, 6.131, 5.971], [6.715, 4.896, 8.26], [2.352, 7.602, 7.541], [4.652, 6.568, 12.097], [8.712, 0.802, 5.32], [2.063, 8.245, 14.232], [2.51, 1.845, 7.63], [9.064, 0.823, 9.85], [7.255, 5.635, 12.243], [9.849, 4.922, 12.162], [9.133, 1.375, 24.444], [8.813, 6.703, 20.44], [8.979, 10.134, 20.281], [3.199, 3.118, 15.737], [3.374, -0.049, 15.104], [9.103, 3.126, 22.49], [6.073, 5.242, 16.823], [7.511, 7.787, 16.207], [1.448, 8.361, 24.518], [5.409, 8.486, 18.023], [2.399, 8.423, 17.024], [5.096, 4.856, 20.812], [5.257, 4.863, 22.974], [9.136, 8.367, 24.454], [9.1, 10.114, 22.498], [7.888, 1.533, 19.937], [6.377, 3.116, 22.678], [3.887, 1.367, 24.456], [9.106, 6.625, 22.489], [2.373, 3.134, 18.689], [1.133, 6.619, 22.689], [3.363, -0.257, 17.059], [1.768, 1.006, 17.269], [7.637, 8.456, 20.516], [3.888, 8.358, 24.444], [7.847, 6.616, 24.07], [5.488, 3.156, 18.822], [10.513, 4.871, 22.976], [5.822, 6.058, 14.399], [5.167, 10.354, 11.737], [7.841, 3.121, 24.07], [3.854, 6.596, 22.496], [1.118, 4.886, 19.232], [1.212, 1.216, 19.286], [10.513, 8.366, 22.987], [3.847, 10.12, 22.5], [3.848, 3.107, 22.49], [3.886, 4.854, 24.45], [10.513, 1.368, 22.982], [1.446, 1.369, 24.513], [1.443, 4.869, 24.508], [7.844, 10.118, 24.078], [3.963, -0.259, 20.404], [5.544, 0.287, 16.744], [1.125, 3.118, 22.692], [2.598, 10.114, 24.088], [6.697, 8.364, 24.502], [1.126, 10.116, 22.704], [3.814, 3.03, 20.271], [3.707, 6.466, 20.376], [6.692, 4.867, 24.5], [10.28, 4.915, 20.829], [9.133, 4.875, 24.441], [9.019, 3.16, 20.371], [6.278, 4.981, 19.003], [8.189, 4.47, 17.922], [5.118, 1.508, 20.887], [2.596, 6.61, 24.081], [4.634, 4.282, 15.065], [4.129, 0.901, 18.628], [5.256, 1.368, 22.98], [10.155, 2.525, 15.937], [6.694, 1.374, 24.503], [10.354, 10.125, 18.829], [4.517, 8.274, 20.838], [5.264, 8.362, 22.978], [8.817, 6.479, 17.04], [6.372, 10.117, 22.694], [2.55, 1.425, 20.723], [2.597, 3.114, 24.079], [6.379, 6.613, 22.68], [8.383, 2.328, 14.099], [10.452, 3.014, 18.957], [1.663, 6.771, 15.488], [7.775, 4.84, 20.438], [6.469, 8.145, 12.909], [0.927, 8.314, 18.47], [8.798, 5.162, 15.509], [1.036, 0.165, 14.389], [1.576, 3.05, 16.705], [5.943, 10.009, 19.802], [6.719, -0.048, 13.91], [6.203, 1.226, 18.704], [7.69, 9.792, 11.427], [7.77, 9.686, 18.277], [6.252, 3.143, 15.367], [7.667, 1.642, 17.076], [2.333, 9.723, 19.262], [10.25, 1.289, 20.861], [5.387, 7.061, 16.398], [9.998, 1.288, 14.029], [8.117, 3.374, 16.079], [1.961, 6.847, 19.419], [8.99, 10.168, 15.341], [9.975, 6.541, 18.804], [1.089, 5.436, 14.12], [7.188, 10.088, 15.917], [10.179, 8.364, 20.773], [2.576, 4.704, 20.61], [7.337, 6.956, 18.732]]}, "run_times": ["melt and quench of 2 cells with the learned potential PET-MAD, 64 runs (172 atoms): 4,223 to 6,069 s each on 4 vCPUs (AMD EPYC).", "r²SCAN relaxation, 127 runs (172 atoms): 439 to 5,403 s each on 16 vCPUs (AMD EPYC, Intel Xeon).", "HSE06 single point, 4 runs (172 atoms): 706 to 1,193 s each on 16 vCPUs (AMD EPYC, Intel Xeon)."]}